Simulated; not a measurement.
{"formula": "FeCoIrZn", "space_group": "F-43m", "property": "magnetic ground state among collinear orders", "method": {"name": "r²SCAN", "program": "dft", "known_error": "On metals of V to Ni other than oxides and halides in our tests, it told rightly whether a magnet has a net moment or is an antiferromagnet in 82 of 96, made strong magnets' net moments 14% too large on average, and gave moments to 13 of 22 that have no magnetic order. Its competing phases and elements may have used any of our builds. Put on one zero, their energies agreed within 0.13 meV per atom in nine of ten, but about one magnetic run in fifty ended in another state."}, "notes": ["The moments are spins alone, and a site's is that within a sphere whose radius is about 0.4 of its atom's shortest bond.", "The values with spin–orbit coupling rest on a further run, with no atom moved and the spins started along c. All the others leave it out.", "Moments that are too large can reverse the polarisation's sign, as they do in iron.", "r²SCAN puts the magnetic metals Cr, Fe and Co too low in energy beside many of their compounds, so one that has been made can seem unstable, most of all where that element is among its competing phases.", "In our tests r²SCAN made most magnetic metals' net moments too large, a few by over half. A weak moment can be several times too large, and even a large one may not be real."], "caution": "Some of these results are doubtful; see the notes after them.", "structure": {"cell": {"a": 5.865}, "sites": [["Fe", "4a", 0, 0, 0], ["Co", "4c", 0.25, 0.25, 0.25], ["Ir", "4d", 0.75, 0.75, 0.75], ["Zn", "4b", 0.5, 0.5, 0.5]], "relaxed_in": "r²SCAN", "starting_structure": "a calculated one from the Open Quantum Materials Database"}, "values": {"magnetic_order": "ferromagnetic", "kind_of_order_is_decided_in_this_method": true, "net_moment_μB_per_formula_unit": 4.9, "magnetisation_T": 1.13, "site_moments_μB": {"Fe": 3.1, "Co": 1.74, "Ir": 0.41, "Zn": -0.04}, "spin_polarisation_at_fermi_level_percent": -57, "with_spin_orbit": {"sizes_of_spin_moments_μB": {"Fe": 3.1, "Co": 1.74, "Ir": 0.4}, "net_spin_moment_μB_per_formula_unit": 4.89}, "without_it_on_the_same_k_points": {"sizes_of_spin_moments_μB": {"Fe": 3.1, "Co": 1.74, "Ir": 0.42}, "net_spin_moment_μB_per_formula_unit": 4.91}, "list_of_orders": [{"order": "parallel spins", "energy_meV_per_magnetic_atom": 0}, {"order": "spins opposed in 1/4 of the Co–Fe pairs at 2.54 Å, none of the Fe–Fe pairs at 4.15 Å and 1/4 of the Co–Fe pairs at 4.86 Å", "energy_meV_per_magnetic_atom": 58}, {"order": "spins opposed in 1/4 of the Co–Fe pairs at 2.54 Å, half of the Fe–Fe pairs at 4.15 Å and 3/4 of the Co–Fe pairs at 4.86 Å", "energy_meV_per_magnetic_atom": 91}, {"order": "Co opposed to Fe (spins opposed in all of the Co–Fe pairs at 2.54 Å, none of the Fe–Fe pairs at 4.15 Å and all of the Co–Fe pairs at 4.86 Å) (1.3 μB on Co)", "energy_meV_per_magnetic_atom": 390}]}, "ground_state": {"method": "r²SCAN", "program": "dft", "energy_above_hull_meV_per_atom": 54}, "notes_on_the_results": {"notes": ["By their coarse meshes of k-points, the list's energies can be several meV off.", "The polarisation is averaged over about 0.1 eV, and is negative since it favours the minority spin.", "This is the lowest state found from ten collinear starts. The list's distances and energies, per Fe or Co atom, are from rougher runs with fewer k-points, on the structure relaxed from parallel spins. With the two compared states relaxed and with the full k-points, the best other state of short period (spins opposed in 1/4 of the Co–Fe pairs at 2.54 Å, half of Fe–Fe at 4.15 Å and 3/4 of Co–Fe at 4.86 Å) lies 85 meV per Fe or Co atom higher. An order that turns over less often, as with two layers up and two down, or unevenly, as with one spin in four, lies closer to parallel spins, at +58 meV per Fe or Co atom in the rougher runs, but isn't counted as the best other state. The list leaves out further states, from +118 up."]}}